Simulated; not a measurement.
{"formula": "La2Pt2Al", "space_group": "C2/c", "property": "electric field gradients and quadrupole couplings", "method": {"name": "r²SCAN", "program": "dft", "known_error": "These runs use's own PAW data, which differ from the ground state's."}, "notes": ["The gradients are for atoms at rest. Vzz is the tensor's principal value of largest size. A coupling is the size of eQVzz/h, for the isotope's tabulated quadrupole moment Q (Stone, IAEA, INDC(NDS)-0833, 2021).", "Spin–orbit coupling is left out, which can move the gradients at and beside Pt. In our tests it moved some heavy elements' by next to nothing, and Bi's in Bi₂Se₃ by over half.", "We haven't compared a gradient at Pt with measurement, so the known error doesn't cover it."], "caution": "Some of these results are doubtful; see the notes after them.", "structure": {"cell": {"a": 9.986, "b": 5.83, "c": 8.175, "beta": 104.26}, "sites": [["La", "8f", 0.1498, 0.1386, 0.1504], ["Pt", "8f", 0.129, 0.3703, 0.5024], ["Al", "4e", 0, 0.6336, 0.25]], "relaxed_in": "r²SCAN", "starting_structure": "a calculated one from the Alexandria database"}, "values": {"sites": {"La": {"Vzz_1e21_V_per_m2": 10.4, "asymmetry": 0.99, "isotope": "139La", "quadrupole_coupling_size_MHz": 51.6, "highest_NQR_line_MHz": 9.9}, "Pt": {"Vzz_1e21_V_per_m2": 39.2, "asymmetry": 0.13, "Vzz_axis": "at 86° to its shortest bond (to Al)"}, "Al": {"Vzz_1e21_V_per_m2": -0.92, "asymmetry": 0.14, "isotope": "27Al", "quadrupole_coupling_size_MHz": 3.25, "highest_NQR_line_MHz": 0.971}}}, "ground_state": {"method": "r²SCAN", "program": "dft", "energy_above_hull_meV_per_atom": 55, "magnetic_order": "none"}, "notes_on_the_results": {"notes": ["Among the atoms of Pt, Vzz lies along 2 different directions.", "By Löwdin's projections in the DFT code, Pt's d orbitals hold 8.98 electrons, and dxy + dx²−y² − (dxz + dyz)/2 − dz² is −0.05, with z along the axis of Vzz. These counts move charge from anions to cations, so they compare only between sites with like neighbours, and to about 0.03 electron. A positive imbalance makes Vzz more positive, but uneven p orbitals, which aren't counted, often outweigh it.", "The gradient at Pt is what is left of large parts that cancel.", "At La and Al, a coarser mesh of k-points may change the gradient by up to a quarter, or by 0.04 × 10²¹ V/m² where it is small.", "Where the asymmetry is near 1, Vzz's sign and axis say little."]}, "run_times": {"this_property": ["r²SCAN single point with electric field gradients (10 atoms, 1,764 k-points): 98 s on 16 vCPUs (Intel Xeon).", "r²SCAN single point with electric field gradients on a coarser k-mesh as a check (10 atoms, 810 k-points): 1.9 min on 4 vCPUs (Intel Xeon).", "r²SCAN single point (10 atoms, 405 k-points): 20 s on 16 vCPUs (AMD EPYC).", "Together these used 39 vCPU-minutes."]}}